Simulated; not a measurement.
{"formula": "Ag2SbBS4", "space_group": "Pmn2_1", "property": "Mössbauer parameters", "of": {"nucleus": "121Sb"}, "method": {"name": "r²SCAN", "program": "dft", "known_error": "In our tests its isomer shifts missed 16 measured ones by 0.5 mm/s on average, and its quadrupole couplings missed 83 measured ones of various elements, three of them Sb's, by 10% in the median."}, "notes": ["The parameters are for atoms at rest. Velocities are for the γ ray of 37.13 keV. The coupling is eQVzz, for the ground level's tabulated quadrupole moment Q of −543 mb (Stone, IAEA, INDC(NDS)-0833, 2021).", "The isomer shift is against InSb, from the density at the nucleus by a straight line that is fitted to the measured shifts of 16 sites. In our tests that line put InSb itself at +0.47 mm/s, and not at zero. How well it ranks similar crystals hasn't been tested.", "Spin–orbit coupling is left out, which can move the gradients at and beside Sb. In our tests it moved some heavy elements' by next to nothing, and Bi's in Bi₂Se₃ by over half.", "The remaining notes are on the crystal's structure and ground state.", "r²SCAN puts Cu's and Ag's filled d levels too high, so such a compound's gap is typically 0.6 to 1.1 eV too narrow, and can close."], "values": {"sites": {"Sb": {"isomer_shift_mm_per_s": -5.76, "quadrupole_coupling_mm_per_s": 8.32, "Vzz_1e21_V_per_m2": -19.0, "asymmetry": 0.03, "Vzz_axis": "at 34° to its shortest bond (to S)"}}}, "structure": {"cell": {"a": 8.461, "b": 6.434, "c": 6.02}, "sites": [["Ag", "4b", 0.2524, 0.1869, 0], ["Sb", "2a", 0, 0.2893, 0.4675], ["B", "2a", 0, 0.6552, 0.9903], ["S", "2a", 0, 0.371, 0.8803], ["S", "2a", 0, 0.6499, 0.3214], ["S", "4b", 0.1871, 0.8003, 0.9076]], "relaxed_in": "r²SCAN", "starting_structure": "a calculated one from the Alexandria database"}, "ground_state": {"method": "r²SCAN", "program": "dft", "energy_above_hull_meV_per_atom": 58, "magnetic_order": "none"}, "notes_on_the_results": {"notes": ["By Löwdin's projections, Sb's valence shell holds 1.84 s and 2.44 p electrons, of which the p orbital along the axis of Vzz holds 0.92 electrons, and the two across it 0.76 each on average. These counts move charge from anions to cations, so they compare only between sites with like neighbours, and to about 0.03 electron. In our tests an imbalance of under 0.2 electron followed the gradient poorly. In a few test crystals an s electron was worth about −19 mm/s of shift, and a p electron +1."]}, "run_times": {"this_property": ["r²SCAN single point with electric field gradients (16 atoms, 120 k-points): 29 s on 4 vCPUs (AMD EPYC).", "r²SCAN single point (16 atoms, 120 k-points): 50 s on 4 vCPUs (AMD EPYC).", "Together these used 5.3 vCPU-minutes."]}}